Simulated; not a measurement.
{"material": "amorphous Si₅₁H₃₁N₁₈ at 1.898 g/cm³", "family": "covalent amorphous films", "design": {"base": "Si", "second": "N", "second_percent": 18, "third": "H", "third_percent": 31, "fourth": null, "fourth_percent": 0, "packing": 81}, "nominal_atomic_percent": {"H": 31.0, "N": 18.0, "Si": 51.0}, "method": "One cell of this glass, which learned potentials quenched from the melt and DFT then relaxed. One cell's values scatter about the glass's. Springs hindered gas molecules from forming while it was hot, and where there is Si they also hinder any O from bonding to C or H. The density is an input. So fast a quench leaves far more dangling bonds than a real film has, and the composition may really crystallise or unmix. VASP then calculated the cells in r²SCAN+rVV10 at one k-point, without spin. A cell counts as relaxed if no force is over 0.15 eV/Å. A learned potential proposes how the ions follow a strain or a field, and directions in which it slides are pinned. That can leave one cell's modulus a fifth too high. The moduli are Voigt's averages, an upper bound. Neighbours are counted within 0.4 Å of the sum of their covalent radii but not across four-membered rings, and their means are over the atoms other than hydrogen. The mean bond length averages each kind of bond's median, and leaves out bonds to hydrogen. The formation energy is from the elements' crystals and molecules, whose runs had their own cutoff and k-meshes, with no correction. The electrons' responses are plain r²SCAN's. The spectrum is of independent electrons on a finer mesh, with the empty bands raised by HSE06's shift. The index is at 633 nm, from ε∞ in a finite field, with that spectrum's dispersion. A defect's absorption can pull a cell's index below √ε∞.", "check_against_measurements": {"summary": "Against measurements on deposited films, at their measured densities, this method's mean error, and its root-mean-square error in a change, were: Young's modulus 15% high and 31% (9 cases, and 4 with no value); index 31% high and 76% (10 cases, and 7 with no value); dielectric constant κ 4% low and 23% (13 cases, and 1 with no value). Over amorphous materials of all sorts, they were 1% high and 2% for 50 bond lengths, and 1% high and 13% for 53 coordination numbers. The index did no better than predicting no change. No formation energy or thermal conductivity was compared.", "properties": {"Young's modulus": {"bar": "missed, with an error in a change of 31%, against a bar of 22% and 143% for predicting no change", "least_change_taken_as_resolved": "37%"}, "dielectric constant κ": {"bar": "missed, with an error in a change of 23%, against a bar of 15% and 40% for predicting no change", "least_change_taken_as_resolved": "27%"}, "mean bond length": {"bar": "missed, with an error in a change of 2.7% among films, against a bar of 2% and 22% for predicting no change", "least_change_taken_as_resolved": "4%"}, "mean coordination number": {"bar": "missed, with an error in a change of 13% (15% among films), against a bar of 10% and 69% for predicting no change", "least_change_taken_as_resolved": "17%"}}, "failed": {"refractive index": "an error in a change of 76%, against a bar of 3.5% and 18% for predicting no change"}}, "atoms_in_the_cell": {"H": 41, "N": 23, "Si": 66}, "density_g_per_cm3": 1.898, "youngs_modulus_gpa": 66.412, "mean_coordination": 3.73, "mean_bond_length_angstrom": 2.121, "formation_energy_ev_per_atom": -0.195, "pressure_gpa": -2.577, "bulk_modulus_gpa": 36.693, "shear_modulus_gpa": 27.71, "failures": [], "structure_from_the_learned_potential": {"cubic_cell_side_angstrom": 12.471, "positions_angstrom": {"H": [[2.51, 4.184, 2.02], [11.337, 1.504, 1.403], [9.452, 0.16, 0.894], [7.961, 7.976, 8.451], [1.919, 9.446, 7.086], [11.06, 3.251, 1.634], [4.036, 1.411, 7.195], [9.131, 5.008, 8.899], [7.72, 5.546, 10.566], [0.238, 0.707, 1.8], [9.264, 3.255, 7.245], [6.081, 1.857, 11.285], [3.471, 5.776, 8.865], [9.241, 4.875, 3.159], [4.668, 3.999, 1.856], [2.525, 7.859, 6.279], [0.713, 2.121, 9.251], [1.422, 1.877, 0.168], [8.384, 2.292, 3.581], [7.635, 4.662, 3.553], [7.459, 1.185, 9.235], [8.576, 10.549, 2.194], [5.618, 0.758, 9.243], [0.228, 7.548, 4.135], [8.975, 6.238, 6.558], [5.462, 5.512, 9.82], [8.104, 2.707, 9.381], [12.047, 11.613, 3.734], [2.773, 1.081, 4.091], [12.361, 3.173, 11.204], [10.694, 10.949, 1.882], [0.341, 2.552, 3.349], [8.867, 4.728, 12.293], [9.837, 1.797, 11.72], [10.402, 5.908, 3.609], [6.197, 3.245, 7.534], [12.049, 0.34, 5.681], [8.842, 4.33, 5.348], [5.656, 1.674, 5.907], [6.957, 2.646, 0.888], [6.554, 6.043, 7.061]], "N": [[10.978, 5.365, 10.832], [1.426, 5.113, 10.221], [11.72, 4.25, 8.706], [10.526, 1.053, 7.652], [11.787, 0.97, 2.136], [0.937, 3.194, 3.875], [10.246, 4.913, 3.393], [10.515, 2.367, 5.083], [0.352, 2.649, 6.548], [2.237, 5.645, 4.197], [0.265, 5.307, 2.051], [11.241, 5.073, 6.117], [2.973, 3.375, 5.781], [7.917, 1.938, 8.749], [10.783, 6.924, 8.316], [5.414, 3.688, 7.06], [6.316, 11.844, 7.082], [1.499, 5.168, 7.21], [9.523, 12.425, 3.709], [2.137, 0.86, 4.861], [2.986, 3.18, 8.66], [4.076, 5.885, 6.28], [8.215, 1.178, 5.974]], "Si": [[6.939, 7.933, 3.571], [6.819, 8.312, 9.358], [6.766, 1.419, 0.062], [6.52, 5.585, 3.94], [10.35, 9.336, 11.036], [6.446, 6.301, 10.606], [1.505, 4.567, 3.028], [5.811, 11.827, 8.778], [0.737, 8.453, 10.405], [0.02, 10.029, 11.953], [3.308, 6.726, 3.209], [5.641, 6.727, 0.288], [8.248, 11.142, 3.522], [2.298, 8.082, 1.575], [5.002, 5.419, 2.158], [3.242, 11.759, 0.285], [1.22, 10.745, 6.983], [10.367, 8.823, 5.627], [6.588, 0.567, 5.829], [4.472, 10.635, 4.58], [5.025, 8.886, 7.951], [8.962, 0.622, 12.028], [10.265, 4.086, 5.094], [11.805, 8.67, 3.714], [6.253, 10.287, 12.448], [0.286, 11.966, 10.419], [11.4, 10.176, 7.384], [2.634, 5.087, 5.818], [1.641, 6.518, 11.303], [10.842, 12.128, 8.722], [5.507, 12.236, 1.192], [11.518, 1.559, 6.309], [3.928, 10.554, 9.22], [6.063, 10.257, 6.353], [8.97, 1.826, 7.423], [2.216, 11.587, 5.038], [9.371, 7.892, 0.238], [3.582, 7.701, 12.129], [9.13, 1.441, 4.536], [7.142, 8.339, 1.128], [7.192, 10.515, 10.249], [1.584, 10.362, 1.293], [5.654, 5.186, 6.248], [0.789, 10.514, 3.469], [1.596, 2.456, 5.304], [3.991, 7.616, 6.302], [2.039, 11.904, 8.822], [11.321, 8.446, 9.009], [10.407, 6.629, 6.637], [11.17, 4.711, 1.759], [10.899, 12.119, 2.751], [4.684, 8.346, 4.201], [3.892, 2.866, 7.185], [12.47, 4.29, 7.146], [0.532, 6.692, 0.958], [2.157, 1.779, 9.366], [12.34, 4.357, 10.337], [8.072, 9.404, 5.093], [10.512, 5.44, 9.164], [11.373, 8.352, 1.366], [1.886, 0.919, 11.578], [2.358, 4.834, 8.764], [4.104, 9.934, 11.473], [10.057, 5.634, 12.3], [9.323, 11.395, 10.404], [6.083, 12.043, 3.574]]}}, "structure_relaxed_by_dft": {"cubic_cell_side_angstrom": 12.471, "positions_angstrom": {"H": [[2.595, 4.102, 2.046], [11.474, 1.317, 1.364], [9.397, 0.037, 0.917], [7.896, 8.088, 8.434], [1.969, 9.462, 7.108], [10.972, 3.147, 1.721], [4.068, 1.439, 7.189], [9.107, 4.927, 8.934], [7.829, 5.75, 10.604], [0.353, 0.642, 2.031], [9.17, 3.259, 7.238], [6.136, 1.917, 11.29], [3.47, 5.843, 8.849], [9.296, 5.083, 3.207], [4.722, 4.035, 1.803], [2.457, 7.864, 6.25], [0.746, 2.17, 9.265], [1.438, 1.936, 0.096], [8.39, 2.287, 3.525], [7.674, 4.76, 3.556], [7.572, 1.001, 9.241], [8.554, 10.509, 2.22], [5.539, 0.825, 9.235], [0.274, 7.494, 4.506], [8.923, 6.174, 6.526], [5.596, 5.512, 9.811], [8.002, 2.599, 9.377], [12.032, 11.507, 3.845], [2.866, 1.111, 4.164], [12.364, 3.155, 11.222], [10.675, 10.835, 2.002], [0.277, 2.547, 3.401], [8.821, 4.844, 12.336], [9.839, 1.755, 11.826], [10.63, 5.929, 3.612], [6.211, 3.311, 7.51], [12.087, 0.345, 5.65], [8.829, 4.311, 5.294], [5.645, 1.752, 5.876], [7.012, 2.634, 0.921], [6.553, 6.104, 7.042]], "N": [[10.971, 5.355, 10.868], [1.431, 5.11, 10.218], [11.724, 4.265, 8.732], [10.501, 1.041, 7.603], [11.839, 0.847, 2.185], [0.934, 3.163, 3.886], [10.308, 4.972, 3.394], [10.499, 2.363, 5.069], [0.335, 2.659, 6.547], [2.24, 5.607, 4.156], [0.292, 5.138, 1.965], [11.203, 5.073, 6.144], [2.973, 3.39, 5.77], [7.899, 1.816, 8.741], [10.711, 6.897, 8.347], [5.424, 3.74, 7.029], [6.221, 11.889, 7.069], [1.488, 5.174, 7.194], [9.505, 12.403, 3.716], [2.178, 0.861, 4.883], [3.004, 3.233, 8.636], [4.056, 5.909, 6.261], [8.184, 1.167, 5.94]], "Si": [[6.893, 7.982, 3.568], [6.753, 8.403, 9.356], [6.764, 1.422, 0.079], [6.519, 5.635, 3.928], [10.449, 9.369, 11.035], [6.49, 6.392, 10.617], [1.533, 4.488, 2.994], [5.703, 11.889, 8.784], [1.206, 8.452, 9.85], [0.241, 9.998, 11.373], [3.287, 6.72, 3.189], [5.664, 6.809, 0.297], [8.208, 11.14, 3.525], [2.229, 8.008, 1.565], [5.015, 5.457, 2.131], [3.036, 11.674, 0.382], [1.215, 10.727, 6.943], [10.31, 8.839, 5.695], [6.535, 0.602, 5.81], [4.459, 10.639, 4.564], [4.934, 8.927, 7.963], [8.948, 0.569, 12.062], [10.265, 4.087, 5.085], [11.868, 8.555, 3.912], [6.195, 10.335, 12.456], [0.3, 12.078, 10.275], [11.411, 10.134, 7.441], [2.617, 5.098, 5.8], [1.588, 6.599, 11.211], [10.827, 12.126, 8.702], [5.391, 12.281, 1.163], [11.516, 1.554, 6.283], [3.834, 10.561, 9.255], [6.018, 10.275, 6.367], [8.937, 1.809, 7.399], [2.215, 11.584, 5.0], [9.523, 7.981, 0.349], [3.564, 7.711, 12.137], [9.112, 1.438, 4.508], [7.2, 8.412, 1.131], [7.13, 10.612, 10.248], [1.098, 10.091, 1.154], [5.649, 5.244, 6.225], [0.822, 10.411, 3.44], [1.6, 2.451, 5.32], [3.928, 7.642, 6.307], [2.049, 11.993, 8.719], [11.438, 8.36, 9.076], [10.339, 6.626, 6.672], [11.158, 4.613, 1.755], [10.924, 12.03, 2.828], [4.627, 8.359, 4.19], [3.911, 2.9, 7.17], [12.451, 4.303, 7.162], [0.534, 6.58, 0.915], [2.199, 1.829, 9.357], [12.351, 4.352, 10.361], [8.013, 9.428, 5.123], [10.476, 5.412, 9.202], [11.544, 8.321, 1.56], [1.89, 0.911, 11.563], [2.362, 4.882, 8.756], [4.028, 9.954, 11.519], [10.073, 5.67, 12.35], [9.316, 11.369, 10.407], [6.044, 12.062, 3.534]]}}, "run_times": ["melt and quenches on learned NEPs in LAMMPS, and an anneal on PET-MAD-S 1.6, 6 runs (126 to 131 atoms): 3,127 to 6,322 s each on 4 vCPUs (AMD EPYC, Intel Xeon).", "r²SCAN+rVV10 relaxation in VASP, 6 runs (126 to 131 atoms): 520 to 3,075 s each on 16 vCPUs (AMD EPYC).", "r²SCAN response to a field in VASP, 4 runs (126 to 131 atoms): 1,067 to 3,560 s each on 16 vCPUs (AMD EPYC, Intel Xeon).", "r²SCAN+rVV10 force constants in VASP, 3 runs (126 to 131 atoms): 859 to 1,040 s each on 16 vCPUs (AMD EPYC).", "r²SCAN+rVV10 elastic constants in VASP, 6 runs (126 to 131 atoms): 922 to 2,237 s each on 16 vCPUs (AMD EPYC, Intel Xeon).", "HSE06 levels in VASP, 4 runs (126 to 131 atoms): 145 to 156 s each on 16 vCPUs (AMD EPYC).", "r²SCAN optical spectrum in VASP, 4 runs (126 to 131 atoms): 473 to 676 s each on 16 vCPUs (AMD EPYC, Intel Xeon).", "r²SCAN+rVV10 force constants in VASP, with no result: 388 s on 16 vCPUs (Intel Xeon)."]}